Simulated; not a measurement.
{"formula": "Li3Sr3Ni4N4", "space_group": "Immm", "property": "magnetic moments under pressure", "method": {"name": "r²SCAN, from cells of slightly less and more volume with the shape and atoms relaxed, at 0 K", "program": "dft", "known_error": "In our tests of r²SCAN on three strongly magnetic metals, the net moment's fall with pressure was within 12% of the measured one in two of them, but three times too small in YFe₂, and in 29 crystals whose d ln m/d ln V was 1 or more, another meta-GGA found no magnetic order in half, and typically differed by a factor of two in the rest."}, "caution": "The crystal's structure or ground state is in some doubt; see the notes after the results.", "structure": {"cell": {"a": 4.014, "b": 6.988, "c": 16.68}, "sites": [["Li", "2a", 0, 0, 0], ["Li", "4j", 0.5, 0, 0.1159], ["Sr", "2c", 0.5, 0.5, 0], ["Sr", "4i", 0, 0, 0.2817], ["Ni", "8l", 0, 0.2502, 0.1196], ["N", "4i", 0, 0, 0.12], ["N", "4j", 0.5, 0, 0.3836]], "relaxed_in": "r²SCAN", "starting_structure": "a calculated one from the Materials Project"}, "values": {"log_moment_slope_with_log_volume": 0.29, "hydrostatic_bulk_modulus_GPa": 64.0}, "ground_state": {"method": "r²SCAN", "program": "dft", "energy_above_hull_meV_per_atom": 0, "magnetic_order": "antiferromagnetic", "kind_of_order_is_decided_in_this_method": false}, "notes_on_the_results": {"notes": ["With 2% less and more volume (steps of 0.02 in ln V), and the shape and atoms relaxed, in the same magnetic order, the pressure changes by +1.34 and −1.22 GPa, which is a bulk modulus of 64.0 GPa. Each 1% of volume changes a by 0.47%, b by 0.10% and c by 0.43%.", "The integral of the spin density's size, which is 0.12 μB per atom, changes by −0.55% when squeezed and by +0.62% when stretched, so d ln m/d ln V is 0.29.", "The remaining notes are on the crystal's structure and ground state.", "The magnetic order is undecided, since the lowest states are too close to rank with confidence. DFT often gives a metal weak moments that the real one lacks, so this one's may not be real."]}, "run_times": {"this_property": ["r²SCAN relaxation in a fixed cell, 7 runs (28 atoms, 180 k-points, spin-polarised): from 58 s (1 step) to 1.7 min (3 steps) on 16 vCPUs (AMD EPYC), summing to 10 min."]}}